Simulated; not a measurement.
{"material": "amorphous SiO₂/largely crystalline HfO₂ with an oxide layer of 50% Al and 50% Eu", "family": "dipole layers between amorphous silica and largely crystalline hafnia", "design": {"dopant": "Eu", "codopant": "Al", "share": 50}, "added_cations_1e14_per_cm2": {"Al": 3.63, "Eu": 3.63}, "method": "Learned potentials made this structure. NEP89 quenched the two films, and PET-MAD relaxed them, and then, with every mass set to 25 u, melted the middle of the stack at 5000 K, held it at 3200 K for 4.5 ps, cooled it to 1400 K in 9 ps and then to 100 K, and relaxed it. r²SCAN in VASP at 420 eV (PAW, Γ point, dipole correction) then relaxed it for up to 12 steps, towards 0.12 eV/Å. Atoms tagged 0 stayed where the potentials put them, and those tagged 2 moved as one body. A threshold shift is the vacuum step of a blank, which is the same stack with a layer of HfO₂, less this stack's. The learned potential is poor for open 4f shells, so it melted Y in place of Eu, and only the DFT relaxation tells the two apart. There Eu is trivalent, with its 4f electrons held in the core, so their levels are left out of the gap. Our DFT code has no PAW file of Eu, Gd or Yb with 4f in the core, so VASP calculated these cells. The undoped ones are our DFT code's.", "check_against_measurements": "This method missed its check: for six elements, differences between mean shifts were 0.32 V off, where 0.25 was allowed and predicting no change gives 0.44. That supports a large change's direction, and not its size. The other quantities are unchecked. Measured with Al alone, in other stacks: +40 mV for each 10¹⁴/cm² (Suarez-Segovia et al., IEEE Electron Device Letters), and +0.12 V for 0.56 nm of its oxide (Zheng et al., IEEE Transactions on Electron Devices, 2022). No measured shift was compared for Eu.", "limits": "There is no silicon channel, gate metal or fixed charge, and the layer was put at the interface by hand. The potentials have no explicit long-range electrostatics. PET-MAD's energies favour large dipoles more than r²SCAN's do, so it probably exaggerates differences between layers. The slab's free faces can set its gap. The melt's height is fixed by an assumed volume for each oxide, which the added thickness mostly repeats.", "note": "This is one small glass. Its step scatters from glass to glass by 0.6 to 1.2 V, depending on the layer, so only the mean of many is a prediction. A state's shares are of its weight inside VASP's PAW spheres, and another division would give other shares.", "zero_of_the_shifts": "The blank only adds HfO₂ to HfO₂, which should shift nothing, yet its vacuum step lies 0.26 ± 0.05 V from that of the stack with no layer, for an unknown cause. So the zero of these shifts is unsure by about that much, and those from the blank were mostly more negative than the measured ones. This layer's mean shift is negative from the blank and positive from the stack with no layer, so the calculation doesn't show which way it moves a threshold.", "threshold_shift_of_all_cells_V": {"mean": -0.202, "standard_error": 0.072, "cells": 128, "mean_from_the_stack_with_no_layer": 0.062}, "r2SCAN": {"vacuum_step_hafnia_less_silica_eV": -1.505, "slab_gap_eV": 4.312, "highest_filled_state_shares": {"Si": 0.0, "O": 0.92, "Hf": 0.05, "Eu": 0.02, "Al": 0.0}, "lowest_empty_state_shares": {"Si": 0.0, "O": 0.15, "Hf": 0.85, "Eu": 0.0, "Al": 0.0}, "threshold_shift_V": -0.023, "largest_force_left_eV_per_angstrom": 0.342, "dopants": {"Al": {"effective_coordination_number": 4.27, "oxygen_bond_angstrom": 1.789, "share_of_its_oxygens_on_Si": 0.47, "share_of_its_oxygens_on_Hf": 0.41}, "Eu": {"effective_coordination_number": 5.39, "oxygen_bond_angstrom": 2.335, "share_of_its_oxygens_on_Si": 0.5, "share_of_its_oxygens_on_Hf": 0.6}}, "Si_O_Si_bridges": 41, "oxygens_on_one_Si": 14, "O_O_bonds": 0}, "structure_from_the_learned_potentials": {"cell_angstrom": [10.5, 10.5, 29.0], "elements": "Si O O O O O O O O O Si O Si O O Si Si Si O O O O Si O O O O O Si O O Si O O O Si Si O O O O O O O O Si O Si O O Si Si Si O Si Si Si Si O O Si O O Si O O O Si O O Si O O O Hf Hf Hf O O Hf Hf O O O O Hf O O O Hf O O Hf O O O Hf O O Hf Hf Hf O Hf O O O O Hf O Hf O O O Hf Hf O O O O Hf O Hf O Hf O O O O Hf O O O O O O O Hf O O O O Hf Hf Eu O Al O Eu O O O O Al O O Al O O Eu O Al O Eu", "tags": "10111111100010110000100100100100111111000100100010111111100011001100011121121111111122221112121212122121122122222111212221212212122211211121122211111111111111111111", "positions_angstrom": [[7.991, 6.403, 15.654], [1.604, 3.578, 8.592], [9.002, 1.495, 9.764], [1.096, 2.275, 10.73], [7.243, 5.788, 12.128], [7.979, 9.61, 9.714], [7.189, 0.886, 11.541], [6.035, 4.632, 10.013], [5.384, 9.718, 10.63], [5.848, 6.997, 8.954], [1.526, 3.075, 7.058], [8.261, 9.441, 5.327], [8.452, 1.982, 11.243], [1.726, 1.472, 6.993], [9.746, 7.053, 11.973], [0.423, 6.543, 11.027], [8.939, 3.014, 5.974], [4.393, 4.19, 7.0], [9.164, 0.213, 7.45], [5.529, 4.785, 5.942], [3.295, 0.869, 9.952], [5.599, 0.946, 6.156], [9.341, 0.075, 5.833], [0.67, 7.574, 9.741], [7.541, 5.536, 7.512], [2.897, 3.779, 6.395], [4.995, 0.101, 15.454], [0.413, 10.182, 5.571], [8.28, 0.438, 8.771], [1.812, 6.49, 11.9], [4.138, 5.215, 8.233], [7.196, 8.347, 5.96], [2.744, 4.215, 10.856], [7.303, 8.808, 12.17], [0.922, 10.188, 10.29], [1.902, 0.886, 10.787], [1.472, 8.933, 9.383], [3.998, 2.116, 14.099], [1.435, 9.415, 7.811], [3.192, 10.084, 5.923], [8.231, 4.339, 5.27], [9.381, 1.791, 12.522], [5.116, 2.912, 7.696], [6.744, 0.899, 8.486], [8.162, 6.228, 9.775], [7.1, 5.345, 5.952], [7.702, 2.66, 6.997], [7.386, 6.855, 8.456], [3.036, 8.76, 9.821], [7.171, 6.848, 5.272], [1.36, 3.783, 10.159], [4.984, 5.754, 9.505], [2.589, 1.287, 13.649], [8.105, 3.554, 10.994], [4.107, 9.973, 9.681], [7.443, 5.02, 10.746], [6.965, 9.86, 10.962], [1.708, 10.411, 6.554], [7.702, 8.119, 7.489], [9.097, 1.572, 5.182], [5.293, 1.668, 15.136], [3.67, 4.994, 13.114], [4.488, 10.1, 8.152], [6.295, 1.896, 7.294], [0.282, 4.975, 10.463], [1.927, 0.37, 14.783], [5.653, 8.899, 5.977], [4.717, 10.113, 6.543], [10.487, 3.394, 6.484], [2.495, 0.481, 12.273], [3.121, 5.548, 11.716], [4.176, 6.321, 10.776], [4.729, 6.071, 23.818], [1.195, 6.082, 19.992], [5.423, 5.855, 18.162], [6.168, 9.574, 22.291], [10.383, 2.361, 18.643], [6.567, 4.097, 18.188], [3.814, 9.559, 19.848], [7.661, 0.94, 19.736], [2.73, 7.951, 19.778], [3.98, 0.765, 17.94], [6.359, 2.556, 20.16], [6.399, 5.942, 20.051], [2.288, 6.073, 23.767], [0.918, 2.573, 22.286], [9.98, 9.572, 23.818], [5.053, 0.824, 22.0], [4.036, 4.311, 18.066], [5.071, 2.512, 18.383], [6.62, 5.776, 16.313], [10.302, 7.823, 22.003], [5.503, 9.679, 17.473], [5.054, 7.822, 22.005], [3.754, 6.3, 19.389], [10.304, 4.324, 22.002], [0.361, 4.378, 16.235], [2.288, 2.573, 23.759], [6.575, 1.069, 18.047], [8.834, 4.321, 23.395], [6.171, 2.572, 22.296], [7.91, 4.275, 19.698], [9.98, 6.072, 23.818], [7.593, 7.76, 19.707], [1.131, 9.716, 20.237], [5.054, 4.321, 22.004], [2.329, 0.82, 21.804], [6.176, 7.81, 18.283], [0.919, 6.073, 22.292], [2.288, 9.576, 23.765], [3.581, 4.32, 23.392], [7.539, 2.575, 23.774], [7.582, 4.318, 21.811], [0.591, 6.191, 16.825], [2.546, 4.347, 19.5], [10.428, 6.824, 18.491], [7.581, 0.828, 21.811], [1.16, 2.564, 20.189], [7.58, 7.822, 21.81], [4.729, 9.572, 23.815], [3.582, 0.821, 23.39], [9.134, 3.907, 17.967], [6.168, 6.071, 22.294], [3.967, 8.57, 17.012], [3.583, 7.821, 23.393], [7.538, 9.576, 23.765], [6.784, 9.62, 20.126], [2.331, 4.324, 21.805], [1.432, 8.285, 18.296], [8.833, 7.822, 23.394], [9.982, 2.571, 23.815], [10.302, 0.822, 22.0], [8.954, 2.601, 20.114], [1.277, 3.81, 18.012], [4.729, 2.57, 23.818], [8.787, 7.35, 16.732], [3.645, 2.581, 19.853], [2.692, 0.758, 19.732], [7.539, 6.074, 23.767], [1.334, 0.735, 18.208], [8.871, 6.06, 19.594], [2.331, 7.822, 21.809], [0.918, 9.573, 22.29], [8.834, 0.822, 23.394], [10.231, 1.181, 14.331], [10.468, 9.612, 16.804], [8.948, 9.062, 16.175], [9.365, 8.511, 19.094], [6.98, 9.919, 14.2], [8.906, 5.052, 15.358], [1.673, 2.605, 13.504], [7.795, 7.357, 14.339], [2.084, 4.344, 15.426], [2.878, 3.816, 14.048], [9.343, 0.579, 18.728], [5.317, 2.784, 16.283], [8.121, 7.202, 12.578], [9.051, 9.894, 14.582], [7.202, 9.467, 16.354], [7.636, 3.44, 16.233], [9.843, 2.5, 16.001], [0.108, 9.786, 18.644], [6.804, 1.712, 14.541], [2.28, 9.824, 16.668]]}, "structure_after_r2SCAN": {"cell_angstrom": [10.5, 10.5, 29.0], "elements": "Si O O O O O O O O O Si O Si O O Si Si Si O O O O Si O O O O O Si O O Si O O O Si Si O O O O O O O O Si O Si O O Si Si Si O Si Si Si Si O O Si O O Si O O O Si O O Si O O O Hf Hf Hf O O Hf Hf O O O O Hf O O O Hf O O Hf O O O Hf O O Hf Hf Hf O Hf O O O O Hf O Hf O O O Hf Hf O O O O Hf O Hf O Hf O O O O Hf O O O O O O O Hf O O O O Hf Hf Eu O Al O Eu O O O O Al O O Al O O Eu O Al O Eu", "tags": "10111111100010110000100100100100111111000100100010111111100011001100011121121111111122221112121212122121122122222111212221212212122211211121122211111111111111111111", "positions_angstrom": [[8.036, 6.917, 15.762], [1.604, 3.578, 8.592], [8.97, 1.511, 9.79], [1.068, 2.384, 10.74], [7.278, 5.86, 12.206], [7.956, 9.634, 9.73], [7.216, 0.927, 11.615], [5.981, 4.701, 10.128], [5.354, 9.859, 10.647], [5.848, 6.997, 8.954], [1.526, 3.075, 7.058], [8.261, 9.441, 5.327], [8.467, 2.047, 11.276], [1.726, 1.472, 6.993], [9.702, 7.152, 11.99], [0.362, 6.645, 11.017], [8.939, 3.014, 5.974], [4.393, 4.19, 7.0], [9.164, 0.213, 7.45], [5.529, 4.785, 5.942], [3.269, 0.966, 9.879], [5.599, 0.946, 6.156], [9.341, 0.075, 5.833], [0.61, 7.688, 9.75], [7.541, 5.536, 7.512], [2.897, 3.779, 6.395], [4.838, 0.552, 15.797], [0.413, 10.182, 5.571], [8.28, 0.438, 8.771], [1.756, 6.614, 11.881], [4.138, 5.215, 8.233], [7.196, 8.347, 5.96], [2.709, 4.339, 10.862], [7.256, 8.891, 12.175], [0.947, 10.294, 10.315], [1.915, 1.019, 10.778], [1.458, 9.019, 9.405], [3.958, 2.436, 14.193], [1.435, 9.415, 7.811], [3.192, 10.084, 5.923], [8.231, 4.339, 5.27], [9.384, 1.92, 12.576], [5.116, 2.912, 7.696], [6.744, 0.899, 8.486], [8.139, 6.246, 9.793], [7.1, 5.345, 5.952], [7.702, 2.66, 6.997], [7.386, 6.855, 8.456], [3.017, 8.847, 9.864], [7.171, 6.848, 5.272], [1.34, 3.878, 10.146], [4.952, 5.787, 9.513], [2.588, 1.594, 13.619], [8.084, 3.608, 11.01], [4.084, 10.057, 9.677], [7.421, 5.081, 10.812], [6.939, 9.926, 10.968], [1.708, 10.411, 6.554], [7.702, 8.119, 7.489], [9.097, 1.572, 5.182], [5.232, 2.064, 15.29], [3.658, 5.237, 13.108], [4.488, 10.1, 8.152], [6.295, 1.896, 7.294], [0.262, 5.08, 10.426], [1.923, 0.688, 14.757], [5.653, 8.899, 5.977], [4.717, 10.113, 6.543], [10.487, 3.394, 6.484], [2.604, 0.757, 12.261], [3.078, 5.696, 11.69], [4.112, 6.446, 10.718], [4.797, 6.744, 23.902], [1.265, 6.756, 20.06], [5.483, 6.499, 18.305], [6.236, 10.247, 22.375], [10.45, 3.001, 18.774], [6.606, 4.723, 18.314], [3.833, 10.258, 20.193], [7.727, 1.63, 19.837], [2.848, 8.635, 19.786], [4.099, 1.364, 18.2], [6.402, 3.202, 20.263], [6.487, 6.591, 20.162], [2.356, 6.746, 23.85], [0.986, 3.246, 22.37], [10.048, 10.246, 23.902], [5.121, 1.497, 22.084], [4.097, 4.963, 18.158], [5.101, 3.172, 18.501], [6.657, 6.376, 16.458], [10.37, 8.496, 22.087], [5.658, 10.295, 17.763], [5.122, 8.495, 22.088], [3.832, 6.905, 19.572], [10.372, 4.997, 22.086], [0.362, 4.948, 16.364], [2.356, 3.247, 23.843], [6.69, 1.775, 18.109], [8.902, 4.995, 23.479], [6.239, 3.246, 22.38], [7.981, 4.943, 19.789], [10.048, 6.746, 23.901], [7.704, 8.395, 19.814], [1.171, 10.38, 20.318], [5.122, 4.995, 22.087], [2.397, 1.494, 21.888], [6.35, 8.391, 18.374], [0.987, 6.747, 22.376], [2.356, 10.25, 23.848], [3.649, 4.994, 23.476], [7.607, 3.249, 23.858], [7.65, 4.992, 21.895], [0.707, 6.757, 16.93], [2.607, 5.018, 19.594], [10.518, 7.459, 18.558], [7.649, 1.501, 21.895], [1.217, 3.215, 20.299], [7.648, 8.496, 21.894], [4.797, 10.245, 23.899], [3.65, 1.494, 23.473], [9.21, 4.559, 18.092], [6.236, 6.745, 22.377], [4.001, 9.14, 17.718], [3.651, 8.494, 23.477], [7.606, 10.249, 23.848], [6.826, 10.291, 20.104], [2.399, 4.998, 21.889], [1.439, 8.96, 18.367], [8.901, 8.495, 23.478], [10.05, 3.245, 23.899], [10.37, 1.495, 22.084], [9.0, 3.272, 20.217], [1.344, 4.417, 18.118], [4.797, 3.243, 23.902], [8.877, 7.911, 16.763], [3.686, 3.266, 19.954], [2.743, 1.428, 19.87], [7.607, 6.747, 23.85], [1.42, 1.392, 18.303], [8.95, 6.715, 19.669], [2.399, 8.496, 21.893], [0.986, 10.246, 22.374], [8.902, 1.496, 23.478], [10.253, 1.585, 14.535], [10.454, 10.352, 16.868], [8.962, 9.642, 16.332], [9.408, 9.15, 19.106], [7.008, 10.253, 14.157], [8.952, 5.562, 15.496], [1.673, 2.913, 13.467], [7.791, 7.7, 14.358], [1.98, 4.697, 15.402], [2.839, 4.115, 14.085], [9.426, 1.225, 18.909], [5.259, 3.264, 16.364], [8.085, 7.338, 12.624], [9.048, 10.247, 14.65], [7.214, 10.044, 16.474], [7.648, 3.91, 16.378], [9.869, 3.04, 16.198], [0.172, 10.44, 18.716], [6.708, 2.023, 14.633], [2.451, 10.463, 16.786]]}, "run_times": ["melt and quench of 2 cells with the learned potential PET-MAD, 64 runs (164 atoms): 2,429 to 6,359 s each on 4 vCPUs (AMD EPYC, Intel Xeon).", "r²SCAN relaxation in VASP, 128 runs (164 atoms): 1,006 to 4,947 s each on 16 vCPUs (AMD EPYC, Intel Xeon).", "HSE06 single point in VASP, 4 runs (164 atoms): 1,212 to 1,855 s each on 16 vCPUs (AMD EPYC)."]}